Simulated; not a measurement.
{"reaction": "[Ba(C₂H₇O₇P₂)(H₂O)₆]⁺ + H₂O ⇌ [Ba(C₂H₆O₇P₂)(H₂O)₇] + H⁺", "what": "Loss of a proton from Ba(II) with 1 × 1-hydroxyethane-1,1-diphosphonate, at a net charge of +1", "ligand": {"name": "1-hydroxyethane-1,1-diphosphonate", "as_a_neutral_molecule": "C₂H₈O₇P₂", "SMILES_without_its_movable_protons,_and_with_its_donors_numbered": "[O-:1]P([O-:2])(=[O:3])C(C)([O-:7])P([O-:4])([O-:5])=[O:6]"}, "about": "An equilibrium in water at 25 °C and infinite dilution, of the sort that decides what wet etches, cleans and polishes dissolve and keep in solution. A complex here has one central atom, and is given in its lowest form found, with whatever number of bound waters that has. Ions and ligands are crossed to fill series, so many of these species would really precipitate, polymerise or react further, or form too slowly to be seen, and none of that is considered.", "series": ["Loss of a proton from M(II) with 1 × 1-hydroxyethane-1,1-diphosphonate, at a net charge of +1", "Loss of a proton from Ba(II) with 1 × L, at a net charge of +1", "Loss of a proton from Ba(II) with n × 1-hydroxyethane-1,1-diphosphonate, at a net charge of +3 − 2n", "Loss of a proton from Ba(II) with 1 × 1-hydroxyethane-1,1-diphosphonate, at a net charge of q"], "method": {"solvent": "There are two models of the water, both inside a continuum. The fuller one gives each solute 12 explicit outer waters, beyond any that are bound to its centre. The other has no outer waters. The continuum has no hydrogen bonds, and hydrates small or highly charged ions too weakly, so without outer waters a reaction that neutralises charge is often too favourable by many powers of ten.", "structures": "The learned potential OrbMol-v2, with a cheap continuum and corrections from DFT, searched the number of bound waters, the donors, the protons' places, the shape and the conformation. The lowest forms were then relaxed in B3LYP-D4 by PySCF, in C-PCM water with SMD's radii, with def2-SVP on H to F, def2-TZVP on heavier atoms (less the main groups' f functions), and diffuse functions on N, chalcogens and halogens. They were ranked by their free energy in ωB97M-V, the main method, less 8 kJ/mol for each bound water, which is our estimate of its gain from outer waters. The lowest was given outer waters, as were any close second and any likely form with one or two more bound waters, which may last only among outer ones. The lowest of those was then taken, by that method and the potential's vibrations, or by DFT's own where those were in doubt. It's used in every method. The model with no outer waters uses the form from which that cluster was begun, which needn't be its own lowest. Except under its clusters, a species is described below as it is with no outer waters.", "outer_waters": "The learned potential searched about 250 arrangements of the outer waters on that form, and B3LYP-D4 relaxed the whole of the likeliest cluster in which the solute keeps its protons and ligands. Its vibrations are from one-sided differences of DFT's forces, less the potential's estimate of their anharmonic error. A solute X has the chemical potential of X(H₂O)₁₂, less that of (H₂O)₁₂ at a twelfth of the liquid's concentration. One minimum so stands for the liquid's many arrangements. Bound waters may come off as it relaxes, which leaves more than 12 outer ones, and those further ones are subtracted at water's own chemical potential. The solute's conformation isn't searched again among the waters, so it may keep an inner hydrogen bond that they would really open. A free ligand, or an ion with only water's ligands, usually has the mean of two or three independent searches. Any CCSD(T) value with outer waters is ωB97M-V's, plus what CCSD(T) changes in the reaction without them, in which each proton is for this counted as H₃O⁺ less H₂O. There is none if a species has another form among the waters.", "free_energies": "All methods share the terms for nuclear motion: a rigid rotor with B3LYP-D4's unscaled harmonic vibrations, from differences of its forces, with Grimme's free-rotor entropy for modes under about 100 cm⁻¹. Small imaginary wavenumbers, which waters' nearly free turns often give, count as real. The terms include the spin's multiplicity and the symmetry number, which for a complex and its clusters is that of its donors on the nearest ideal polyhedron, halved if it's chiral and its ligand isn't. A linear complex has the whole molecule's, if that is larger. Other forms, conformers and orbital degeneracy aren't counted. Solutes are at 1 mol/L, and water is the pure liquid.", "energies": "Final energies are single points by PySCF, in the def2-TZVPD basis with density fitting, in SMD's continuum of water at 25 °C, with SMD18's radii for Br and I and at least 2 Å for each metal. Elements past Kr have def2's scalar-relativistic core potentials, and there is no other relativity, no spin–orbit coupling and no counterpoise correction. The second continuum is C-PCM, with 1.2 times the van der Waals radii (1.32 Å for H, and at least 2.4 Å for metals) and no surface tensions. The values in a vacuum are on the same structures. There most ions with two or more negative charges don't bind their last electrons, which only the basis holds in. Ba's radius in SMD is set to 2.68 Å, from Mantina and colleagues (doi:10.1021/jp8111556), in place of PySCF's default of 2.49 Å.", "water": "With outer waters, a water molecule's chemical potential is the step from (H₂O)₁₂ to (H₂O)₁₃, by the means of about 16 searches of each. Without them, it's that of one molecule in the continuum, at 55.34 mol/L.", "protons": "With outer waters, the proton's chemical potential is calculated, as the step from (H₂O)₁₂ to H⁺(H₂O)₁₂. Without them it isn't calculated: its hydration free energy is −1112.5 kJ/mol, which Tissandier and colleagues derived from measurements (as given by Kelly, Cramer and Truhlar, J. Phys. Chem. B 111, 408).", "properties": "Charges, spins and Wiberg's bond orders are of ωB97M-V's orbitals in SMD, in intrinsic atomic orbitals that are built on the free atoms' Hartree–Fock orbitals. The frontier levels are that calculation's too, where the lowest empty one is often a diffuse state, and the dipole is about the centre of mass.", "tests": "Of 464 species that were searched again with twice the starts, 13 came out over 14 kJ/mol lower with outer waters, which is 2.5 powers of ten in a constant, and 13 as much higher. The largest fall was 25 kJ/mol. Of 925 searches of outer waters on ions that had several, 1 ended over 25 kJ/mol above their middle one, or the lower of two. Such a stray is left out, but wouldn't be noticed in a complex with a ligand, which nearly always has only one. In 189 reactions with no outer waters, ωB97M-V/def2-QZVPPD was 2.9 kJ/mol from the main method on average (4.2% of their free energies' mean size). In 189 reactions with no outer waters, ωB97M-V by Psi4 was 0.9 kJ/mol from the main method on average (1.3% of their free energies' mean size).", "runs": "The runs below include those on rival forms, whose warnings needn't apply to the forms that are used."}, "results": [{"model": "with 12 outer waters", "equation": "[Ba(C₂H₇O₇P₂)(H₂O)₆]⁺ + H₂O ⇌ [Ba(C₂H₆O₇P₂)(H₂O)₇] + H⁺", "known_error": "Against 183 pKa values of complexes and oxoacids that were measured, or follow from measured constants, ωB97M-V's values with 12 outer waters were 1.6 powers of ten off on average (26% of their mean size), with a mean error of −0.3. The other methods' average misses were: PBE0-D3(BJ) 2.2, r²SCAN-D4 2.6, CCSD(T) 2.1 (on 81). Between like-charged cases that differ only in the ion or the ligand, the 1548 changes were off by 55% of their measured mean size, and 90% of the 1221 of a power of ten or more had the right sign. Within one oxidation state, the 563 changes were off by 80% of their measured mean size, and 85% of the 362 of a power of ten or more had the right sign. The check of ωB97M-V, whose marks were 2 powers of ten, 50% and 85%, was missed. For the 50 with this case's charges, the mean error was −0.1, with a standard deviation of 2.5. For the 4 with this ion, the mean error was −0.5. For the 4 with this ligand, the mean error was +0.4.", "scatter": "Independent searches of one solute's outer waters scatter by about 6 kJ/mol, which here is a standard deviation of about 1.4 in the value.", "pKa": {"ωB97M-V": -4.0, "PBE0-D3(BJ)": -3.4, "r²SCAN-D4": -5.3}, "agreement": "The 3 methods agree in sign, and span 1.9, or 48% of ωB97M-V's value. They share the structures and the model of the water, whose errors aren't in that spread."}, {"model": "with no outer waters", "equation": "[Ba(C₂H₇O₇P₂)(H₂O)₆]⁺ + H₂O ⇌ [Ba(C₂H₆O₇P₂)(H₂O)₇] + H⁺", "known_error": "Against 184 pKa values of complexes and oxoacids that were measured, or follow from measured constants, ωB97M-V's values with no outer waters were 3.7 powers of ten off on average (61% of their mean size), with a mean error of −1.6. The other methods' average misses were: PBE0-D3(BJ) 3.7, r²SCAN-D4 3.6, LC-ωPBE-D3(BJ) 3.8, CCSD(T) 4.3 (on 98). Between like-charged cases that differ only in the ion or the ligand, the 1583 changes were off by 91% of their measured mean size, and 87% of the 1256 of a power of ten or more had the right sign. Within one oxidation state, the 564 changes were off by 118% of their measured mean size, and 85% of the 363 of a power of ten or more had the right sign. The check of ωB97M-V, whose marks were 2 powers of ten, 50% and 85%, was missed. For the 50 with this case's charges, the mean error was −2.6, with a standard deviation of 3.1. For the 4 with this ion, the mean error was −2.1. For the 4 with this ligand, the mean error was +0.4.", "pKa": {"ωB97M-V": 1.4, "PBE0-D3(BJ)": 4.3, "r²SCAN-D4": 2.4, "LC-ωPBE-D3(BJ)": 4.8}, "agreement": "The 4 methods agree in sign, and span 3.4, or 243% of ωB97M-V's value. They share the structures and the model of the water, whose errors aren't in that spread.", "in_another_continuum": {"ωB97M-V in C-PCM": 2.3}}], "free_energy's_parts_kJ_per_mol": {"ωB97M-V energy in a vacuum": 1091.6, "ωB97M-V SMD solvation": 30.3, "the protons' cited hydration": -1112.5, "B3LYP-D4 nuclear motion, with spin and symmetry": -1.5, "total with no outer waters": 7.9, "ωB97M-V change to the model with outer waters": -30.8, "total with 12 outer waters": -22.9}, "species": [{"species": "[Ba(C₂H₇O₇P₂)(H₂O)₆]⁺", "spin": "singlet", "coordination_number": 8, "shape": "dodecahedral", "bonds_to_the_centre": [{"donor": "phosphoryl O of C₂H₇O₇P₂", "B3LYP-D4_lengths_Å": [2.751, 2.779], "ωB97M-V_bond_orders": [0.05, 0.05]}, {"donor": "H₂O", "B3LYP-D4_lengths_Å": [2.81, 2.813, 2.814, 2.815, 2.828, 2.847], "ωB97M-V_bond_orders": [0.04, 0.04, 0.04, 0.04, 0.04, 0.04]}], "ωB97M-V_charges_e": {"Ba": 1.82, "C₂H₇O₇P₂": -0.88, "H₂O, on average": 0.01}, "the_ligands'_movable_protons_are_on": {"phosphoryl O": 3, "alcohol O": 1}, "most_positive_proton": {"on": "O", "ωB97M-V_charge_e": 0.446, "B3LYP-D4_bond_length_Å": 0.974}, "ωB97M-V_levels_eV": {"highest filled": -10.15, "lowest empty": 0.282}, "ωB97M-V_dipole_D": 17.7, "ωB97M-V_SMD_solvation_energy_kJ_per_mol": -360.9, "B3LYP-D4_zero_point_energy_kJ_per_mol": 672.3, "symmetry_number": 0.5, "searched": {"relaxations by the learned potential": 308, "constitutions ranked by DFT": 32, "forms that DFT began to relax": 9}, "other_forms": [{"form": "[Ba(C₂H₇O₇P₂)(H₂O)₅]⁺", "spin": "singlet", "shape": "dodecahedral", "donors": {"phosphoryl O of C₂H₇O₇P₂": 2, "alcohol OH of C₂H₇O₇P₂": 1, "H₂O": 5}, "the_ligands'_movable_protons_are_on": {"phosphoryl O": 3, "alcohol O, bound to the centre": 1}, "free_energy_above_it_with_no_outer_waters_kJ_per_mol": {"ωB97M-V": 2.2, "PBE0-D3(BJ)": 1.6, "r²SCAN-D4": 4.1, "LC-ωPBE-D3(BJ)": -1.0}}, {"form": "[Ba(C₂H₇O₇P₂)(H₂O)₇]⁺", "spin": "singlet", "shape": "capped square antiprismatic", "donors": {"alcohol OH of C₂H₇O₇P₂": 1, "phosphoryl O of C₂H₇O₇P₂": 1, "H₂O": 7}, "the_ligands'_movable_protons_are_on": {"phosphoryl O": 3, "alcohol O, bound to the centre": 1}, "free_energy_above_it_with_no_outer_waters_kJ_per_mol": {"ωB97M-V": 23.6, "PBE0-D3(BJ)": 21.3, "r²SCAN-D4": 20.5, "LC-ωPBE-D3(BJ)": 25.7}}], "B3LYP-D4_harmonic_wavenumbers_cm⁻¹": "40i 11i 12 26 36 38 40 48 52 55 57 60 61 68 72 79 94 97 108 122 124 136 139 152 158 166 172 176 182 183 188 193 195 202 205 213 221 241 242 261 265 275 280 285 299 301 306 309 329 335 371 388 403 425 434 457 488 498 524 624 684 730 774 849 874 900 936 995 1026 1042 1085 1117 1127 1165 1205 1225 1304 1382 1439 1444 1569 1572 1576 1577 1578 1600 3041 3123 3165 3170 3470 3737 3746 3748 3766 3768 3769 3769 3771 3820 3846 3847 3848 3848 3851", "B3LYP-D4_atoms_Å": "Ba 0.000 0.000 0.000; O -1.371 -1.467 1.881; P -0.799 -2.388 2.913; O 0.277 -1.839 3.826; O -2.028 -2.969 3.762; C -0.066 -3.877 2.071; C -0.952 -4.393 0.937; O 0.117 -4.854 3.095; P 1.589 -3.362 1.445; O 1.490 -2.312 0.398; O 2.419 -2.977 2.730; O 2.374 -4.663 0.992; H -1.069 -3.638 0.149; H -0.505 -5.298 0.495; H -1.945 -4.651 1.331; O -0.552 -1.834 -2.063; O 2.658 0.487 -0.780; O -0.265 1.401 -2.442; O 0.024 2.767 0.510; O 1.125 0.493 2.568; O -2.747 0.503 -0.304; H -1.769 -3.492 4.541; H 0.370 -5.699 2.689; H 1.825 -2.468 3.356; H 2.204 -4.946 0.076; H -0.435 -2.782 -1.897; H -1.325 -1.777 -2.646; H 3.002 1.355 -1.042; H 3.403 0.044 -0.347; H 0.011 2.321 -2.574; H -0.132 0.978 -3.304; H -0.444 3.455 0.013; H 0.162 3.145 1.392; H 0.906 -0.276 3.142; H 2.083 0.611 2.655; H -3.161 1.196 -0.841; H -3.415 0.263 0.357", "forms_compared_with_outer_waters": {"about": "Each is from its own search, and as DFT left it. Their free energies are by ωB97M-V and the learned potential's vibrations, and are unsure by about 10 kJ/mol. ", "forms": [{"form": "[Ba(C₂H₇O₇P₂)(H₂O)₆]⁺", "spin": "singlet", "shape": "dodecahedral", "donors": {"phosphoryl O of C₂H₇O₇P₂": 2, "H₂O": 6}, "the_ligands'_movable_protons_are_on": {"phosphoryl O": 3, "alcohol O": 1}, "free_energy_kJ_per_mol": 0}, {"form": "[Ba(C₂H₇O₇P₂)(H₂O)₆]⁺", "spin": "singlet", "shape": "square antiprismatic", "donors": {"phosphoryl O of C₂H₇O₇P₂": 2, "H₂O": 6}, "the_ligands'_movable_protons_are_on": {"phosphoryl O": 3, "alcohol O": 1}, "free_energy_kJ_per_mol": 23}]}, "its_clusters_with_outer_waters": [{"hydrogen_bonds_given_to_the_outer_waters": 9, "hydrogen_bonds_taken_from_them": 8, "ωB97M-V_charge_on_them_e": 0.33, "B3LYP-D4_bonds_to_the_centre_Å": {"phosphoryl O of C₂H₇O₇P₂": [2.697, 2.744], "H₂O": [2.836, 2.842, 2.864, 2.872, 2.878, 2.884]}, "ωB97M-V_chemical_potential_less_that_with_no_outer_waters_kJ_per_mol": 20.8}], "the_first_cluster's_B3LYP-D4_atoms_Å": "Ba 0.000 0.000 0.000; O -1.348 -1.613 1.690; P -0.811 -2.673 2.605; O 0.265 -2.262 3.590; O -2.054 -3.333 3.350; C -0.069 -4.035 1.569; C -0.873 -4.298 0.293; O 0.003 -5.200 2.390; P 1.646 -3.471 1.178; O 1.658 -2.114 0.558; O 2.434 -3.565 2.547; O 2.353 -4.554 0.293; H -0.867 -3.430 -0.379; H -0.447 -5.156 -0.247; H -1.915 -4.532 0.556; O 0.435 -1.723 -2.263; O 2.491 1.391 -0.247; O -0.240 1.760 -2.257; O -0.905 2.415 1.196; O 1.013 0.271 2.686; O -2.663 0.071 -0.975; H -1.815 -4.033 4.026; H 0.402 -5.957 1.892; H 1.890 -3.098 3.236; H 2.131 -4.430 -0.716; H 1.154 -1.342 -2.821; H -0.401 -1.700 -2.784; H 2.548 1.922 -1.057; H 3.112 0.632 -0.401; H -0.502 2.691 -2.055; H -0.896 1.449 -2.900; H -1.360 3.054 0.627; H -0.042 2.848 1.440; H 0.837 -0.603 3.106; H 1.964 0.419 2.796; H -2.894 0.923 -1.375; H -3.320 -0.054 -0.237; O -0.829 4.388 -1.697; H -1.658 4.513 -1.206; H -0.957 4.883 -2.523; O 1.281 5.462 -0.193; H 2.032 5.591 -0.792; H 0.558 5.115 -0.763; O -1.160 -5.317 4.896; H -1.788 -6.049 5.000; H -0.637 -5.536 4.094; O 2.102 1.882 -3.712; H 1.278 1.906 -3.166; H 2.697 2.536 -3.315; O 3.796 -0.941 -0.813; H 3.137 -1.488 -0.333; H 3.498 -0.957 -1.751; O 1.299 -7.143 0.968; H 1.916 -6.465 0.633; H 1.842 -7.730 1.516; O -4.273 -0.190 1.175; H -5.136 0.241 1.079; H -3.780 0.359 1.837; O 2.725 -0.730 -3.387; H 3.106 -1.099 -4.198; H 2.589 0.238 -3.561; O -2.163 -1.604 -3.156; H -2.397 -1.112 -3.958; H -2.464 -1.036 -2.410; O 1.592 3.389 1.592; H 2.068 2.701 1.084; H 1.563 4.164 0.980; O 1.683 -4.178 -2.131; H 1.184 -3.319 -2.167; H 2.439 -4.060 -2.727; O -2.746 1.280 2.923; H -2.072 1.751 2.380; H -3.226 1.978 3.393"}, {"species": "[Ba(C₂H₆O₇P₂)(H₂O)₇]", "spin": "singlet", "coordination_number": 9, "shape": "tricapped trigonal prismatic", "bonds_to_the_centre": [{"donor": "phosphoryl O of C₂H₆O₇P₂", "B3LYP-D4_lengths_Å": [2.699, 2.821], "ωB97M-V_bond_orders": [0.06, 0.04]}, {"donor": "H₂O", "B3LYP-D4_lengths_Å": [2.844, 2.849, 2.854, 2.858, 2.863, 2.895, 2.981], "ωB97M-V_bond_orders": [0.04, 0.04, 0.04, 0.04, 0.04, 0.04, "under 0.03"]}], "ωB97M-V_charges_e": {"Ba": 1.81, "C₂H₆O₇P₂": -1.75, "H₂O, on average": -0.01}, "the_ligands'_movable_protons_are_on": {"phosphoryl O": 2, "alcohol O": 1}, "most_positive_proton": {"on": "O", "ωB97M-V_charge_e": 0.43, "B3LYP-D4_bond_length_Å": 0.973}, "ωB97M-V_levels_eV": {"highest filled": -9.739, "lowest empty": 0.319}, "ωB97M-V_dipole_D": 26.94, "ωB97M-V_SMD_solvation_energy_kJ_per_mol": -361.3, "B3LYP-D4_zero_point_energy_kJ_per_mol": 712.4, "symmetry_number": 1, "searched": {"relaxations by the learned potential": 308, "constitutions ranked by DFT": 32, "forms that DFT began to relax": 9}, "other_forms": [{"form": "[Ba(C₂H₆O₇P₂)(H₂O)₅]", "spin": "singlet", "shape": "dodecahedral", "donors": {"phosphoryl O of C₂H₆O₇P₂": 2, "alcohol OH of C₂H₆O₇P₂": 1, "H₂O": 5}, "the_ligands'_movable_protons_are_on": {"phosphoryl O": 2, "alcohol O, bound to the centre": 1}, "free_energy_above_it_with_no_outer_waters_kJ_per_mol": {"ωB97M-V": -15.7, "PBE0-D3(BJ)": -14.0, "r²SCAN-D4": -9.9, "LC-ωPBE-D3(BJ)": -21.0}}, {"form": "[Ba(C₂H₆O₇P₂)(H₂O)₆]", "spin": "singlet", "shape": "capped square antiprismatic", "donors": {"phosphoryl O of C₂H₆O₇P₂": 2, "alcohol OH of C₂H₆O₇P₂": 1, "H₂O": 6}, "the_ligands'_movable_protons_are_on": {"phosphoryl O": 2, "alcohol O, bound to the centre": 1}, "free_energy_above_it_with_no_outer_waters_kJ_per_mol": {"ωB97M-V": -5.2, "PBE0-D3(BJ)": -2.6, "r²SCAN-D4": -1.7, "LC-ωPBE-D3(BJ)": -6.6}}], "B3LYP-D4_harmonic_wavenumbers_cm⁻¹": "20 29 34 41 43 49 50 57 63 64 67 76 80 85 89 91 96 101 103 113 126 151 156 159 164 166 171 173 177 181 186 192 196 197 201 215 227 236 238 257 261 266 280 287 297 299 305 315 318 322 340 348 380 390 418 430 443 451 462 497 518 530 623 663 671 685 723 778 818 829 924 983 1046 1060 1083 1104 1136 1141 1179 1217 1306 1384 1436 1443 1574 1575 1576 1578 1580 1605 1607 3040 3125 3144 3356 3438 3468 3498 3749 3751 3766 3768 3769 3770 3822 3822 3823 3845 3847 3849 3849", "B3LYP-D4_atoms_Å": "Ba 0.000 0.000 0.000; O 1.409 -2.161 -0.794; P 1.402 -3.434 -1.600; O 0.951 -4.673 -0.666; O 2.668 -3.828 -2.295; C -0.005 -3.341 -2.821; C -0.120 -4.644 -3.616; O 0.330 -2.251 -3.697; P -1.580 -2.972 -1.899; O -2.784 -3.481 -2.846; O -1.699 -1.486 -1.692; O -1.625 -3.854 -0.673; H -0.856 -4.524 -4.425; H 0.852 -4.903 -4.059; H -0.447 -5.474 -2.975; O 1.910 -0.567 2.037; O -1.126 2.456 -0.932; O -2.976 0.002 0.173; O 2.105 1.908 -0.129; O -1.066 -2.230 1.507; O 0.848 0.296 -2.718; O -0.513 1.554 2.338; H -0.604 3.092 -1.445; H -2.837 -0.606 -0.588; H 2.155 -1.486 2.224; H -0.627 1.128 3.202; H -1.303 -2.889 0.811; H 2.380 2.409 0.654; H 0.650 -0.586 -3.108; H -0.271 -2.252 -4.461; H -1.211 2.227 2.304; H 2.160 2.543 -0.860; H 0.000 -4.559 -0.411; H -3.501 0.735 -0.180; H -2.975 -2.891 -3.595; H 1.867 -0.141 2.907; H -2.003 2.468 -1.346; H 0.370 0.930 -3.273; H -0.414 -2.683 2.062", "forms_compared_with_outer_waters": {"about": "Each is from its own search, and as DFT left it. Their free energies are by ωB97M-V and the learned potential's vibrations, and are unsure by about 10 kJ/mol. ", "forms": [{"form": "[Ba(C₂H₆O₇P₂)(H₂O)₇]", "spin": "singlet", "shape": "capped square antiprismatic", "donors": {"phosphoryl O of C₂H₆O₇P₂": 2, "H₂O": 7}, "the_ligands'_movable_protons_are_on": {"phosphoryl O": 2, "alcohol O": 1}, "free_energy_kJ_per_mol": 0}, {"form": "[Ba(C₂H₆O₇P₂)(H₂O)₅]", "spin": "singlet", "shape": "dodecahedral", "donors": {"phosphoryl O of C₂H₆O₇P₂": 2, "alcohol OH of C₂H₆O₇P₂": 1, "H₂O": 5}, "the_ligands'_movable_protons_are_on": {"phosphoryl O": 2, "alcohol O, bound to the centre": 1}, "free_energy_kJ_per_mol": 32}]}, "its_clusters_with_outer_waters": [{"hydrogen_bonds_given_to_the_outer_waters": 10, "hydrogen_bonds_taken_from_them": 10, "ωB97M-V_charge_on_them_e": -0.03, "B3LYP-D4_bonds_to_the_centre_Å": {"phosphoryl O of C₂H₆O₇P₂": [2.713, 2.799], "H₂O": [2.867, 2.902, 2.914, 2.918, 2.929, 2.941, 2.959]}, "ωB97M-V_chemical_potential_less_that_with_no_outer_waters_kJ_per_mol": -8.1}], "the_first_cluster's_B3LYP-D4_atoms_Å": "Ba 0.000 0.000 0.000; O 1.575 -2.159 -0.832; P 1.555 -3.433 -1.643; O 1.048 -4.668 -0.744; O 2.854 -3.842 -2.275; C 0.220 -3.288 -2.926; C 0.138 -4.566 -3.769; O 0.601 -2.175 -3.750; P -1.400 -2.953 -2.073; O -2.527 -3.272 -3.171; O -1.483 -1.492 -1.712; O -1.552 -3.948 -0.945; H -0.579 -4.424 -4.590; H 1.123 -4.794 -4.200; H -0.190 -5.425 -3.167; O 2.160 -0.649 1.869; O -0.684 2.292 -1.642; O -2.762 0.715 0.285; O 1.886 2.209 0.464; O -0.996 -2.391 1.343; O 1.214 0.227 -2.639; O -0.541 1.497 2.494; H 0.103 2.799 -1.964; H -3.251 0.637 -0.567; H 2.945 -0.703 1.274; H -1.283 1.174 3.062; H -1.188 -3.035 0.626; H 2.104 2.223 1.422; H 1.050 -0.670 -3.023; H -0.167 -1.900 -4.308; H -0.821 2.385 2.222; H 1.561 3.098 0.256; H 0.073 -4.590 -0.577; H -3.127 1.486 0.775; H -2.480 -2.607 -3.904; H 2.317 0.108 2.470; H -1.274 2.950 -1.244; H 0.761 0.843 -3.234; H -0.251 -2.767 1.870; O -3.734 -0.024 -2.176; H -3.361 0.565 -2.862; H -2.998 -0.669 -2.039; O 1.280 -3.093 2.695; H 1.679 -2.209 2.494; H 1.226 -3.136 3.661; O 1.556 3.511 -2.662; H 2.325 2.963 -2.403; H 1.768 4.404 -2.348; O -1.726 -1.301 -4.909; H -1.799 -0.369 -4.590; H -1.856 -1.272 -5.868; O -1.933 1.278 -3.908; H -2.019 2.008 -4.540; H -1.453 1.652 -3.129; O -3.379 -1.287 2.099; H -3.307 -0.609 1.386; H -2.551 -1.807 1.968; O -2.770 0.678 3.829; H -2.869 0.479 4.771; H -3.030 -0.143 3.327; O 3.357 -6.396 -3.057; H 3.168 -5.472 -2.753; H 4.016 -6.731 -2.432; O 3.962 -1.004 -0.193; H 3.981 -0.176 -0.713; H 3.171 -1.487 -0.538; O 2.057 1.774 3.196; H 1.070 1.731 3.179; H 2.309 2.253 3.999; O 3.456 1.488 -1.694; H 2.759 0.938 -2.121; H 3.042 1.761 -0.844; O -3.753 2.611 2.064; H -3.469 2.043 2.815; H -3.232 3.423 2.155"}], "run_times": ["a search by a learned potential (OrbMol-v2, with a cheap continuum), with single points and forces by B3LYP-D4 in C-PCM water in PySCF, 2 runs (42 to 43 atoms): 1,520 to 2,697 s each on 16 vCPUs (AMD EPYC, Intel Xeon).", "relaxation of the likeliest forms by B3LYP-D4 in C-PCM water, in PySCF, 2 runs (42 to 43 atoms): 3,362 to 5,446 s each on 16 vCPUs (AMD EPYC, Intel Xeon).", "a search by a learned potential (OrbMol-v2, with a cheap continuum), with single points by B3LYP-D4 in C-PCM water in PySCF (3 atoms): 18 s on 8 vCPUs (AMD EPYC).", "relaxation of the likeliest forms by B3LYP-D4 in C-PCM water, in PySCF (3 atoms): 17 s on 4 vCPUs (AMD EPYC).", "vibrations by B3LYP-D4 in C-PCM water, in PySCF (3 atoms): 5 s on 4 vCPUs (AMD EPYC).", "def2-TZVPD single points in PySCF, in four functionals in SMD water, and in ωB97M-V also in C-PCM and a vacuum (3 atoms): 11 s on 4 vCPUs (AMD EPYC).", "def2-TZVPD single points in PySCF, in four functionals in SMD water, and in ωB97M-V also in C-PCM and a vacuum, 6 runs (36 to 43 atoms): 829 to 1,244 s each on 16 vCPUs (AMD EPYC, Intel Xeon).", "def2-TZVPD single points in PySCF, in four functionals in SMD water, and in ωB97M-V also in C-PCM and a vacuum, 2 runs (33 to 34 atoms): 1,913 to 2,022 s each on 8 vCPUs (AMD EPYC).", "vibrations by B3LYP-D4 in C-PCM water, in PySCF, 10 runs (33 to 40 atoms): 1,012 to 2,515 s each on 32 vCPUs (AMD EPYC, Intel Xeon).", "a search for forms with more bound waters by a learned potential (OrbMol-v2, with a cheap continuum), with single points by B3LYP-D4 in C-PCM water in PySCF (40 atoms): 147 s on 16 vCPUs (AMD EPYC).", "a search of outer waters by a learned potential (OrbMol-v2, with a cheap continuum), 4 runs (69 to 76 atoms): 1,022 to 2,378 s each on 32 vCPUs (AMD EPYC, Intel Xeon).", "relaxation with outer waters by B3LYP-D4 in C-PCM water, in PySCF, 4 runs (69 to 76 atoms): 2,482 to 5,180 s each on 32 vCPUs (AMD EPYC, Intel Xeon).", "def2-TZVPD single points in PySCF, in three functionals in SMD water, 4 runs (69 to 76 atoms): 1,454 to 2,115 s each on 60 vCPUs (AMD EPYC, Intel Xeon).", "vibrations with outer waters by B3LYP-D4 in C-PCM water, in PySCF, 13 runs (73 to 75 atoms): 3,172 to 6,938 s each on 32 vCPUs (AMD EPYC, Intel Xeon)."]}